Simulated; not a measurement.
{"formula": "Rb2BiTeO6", "space_group": "R-3m", "property": "relaxed structure and formation energy", "method": {"name": "r²SCAN", "program": "dft", "known_error": "On oxides and halides in our tests, it missed measured formation enthalpies by 0.07 eV per atom and volumes by 1% on average. Its competing phases and elements may have used any of our builds. Put on one zero, their energies agreed within 0.13 meV per atom in nine of ten, but about one magnetic run in fifty ended in another state."}, "notes": ["A learned potential took the relaxation's first steps, and DFT finished it. No distortion of lower symmetry was looked for, except any that an order of spins or orbitals brings, so the crystal may be unstable against one.", "The values with spin–orbit coupling rest on a further run, with no atom moved. All the others leave it out. In our tests on four compounds of Pb, formation energies lay 0.12 eV per atom below measured enthalpies on average without the coupling, and 0.03 below with it.", "The hull is built from a list of measured and predicted phases of these elements, in the same method. Most of those were relaxed by a learned potential and then loosely by DFT, which in a few left the potential's cell as it was.", "Without spin–orbit coupling, which lowers free atoms of Tl, Pb, Bi and Po, the cohesive energy is too high.", "The states at the Fermi level are averaged over about 0.1 eV.", "A label such as Rb1 counts that element's sites, in the structure's order.", "The formation energy is relative to bcc Rb, rhombohedral Bi, trigonal Te and O₂ molecules.", "Our list of phases has no other structure of this formula, so none was compared.", "By the formula's charges, its Bi or Te has a partly filled s shell, so in the real crystal those ions may split into two valences and open a gap. In our tests BaBiO₃, SrBiO₃ and BiO₂ were metals with one Bi site, but had gaps in lower forms with two."], "structure": {"cell": {"a": 6.208, "c": 29.67}, "sites": [["Rb", "6c", 0, 0, 0.131], ["Rb", "6c", 0, 0, 0.2741], ["Bi", "6c", 0, 0, 0.4015], ["Te", "3a", 0, 0, 0], ["Te", "3b", 0, 0, 0.5], ["O", "18h", 0.1407, 0.8593, 0.4589], ["O", "18h", 0.1462, 0.8538, 0.0386]], "relaxed_in": "r²SCAN", "before_relaxation": {"source": "a calculated one from the Alexandria database", "space_group": "R-3m", "cell": {"a": 6.329, "c": 29.973}, "sites": [["Rb", "6c", 0, 0, 0.1308], ["Rb", "6c", 0, 0, 0.2726], ["Bi", "6c", 0, 0, 0.4015], ["Te", "3a", 0, 0, 0], ["Te", "3b", 0, 0, 0.5], ["O", "18h", 0.14, 0.86, 0.4587], ["O", "18h", 0.1439, 0.8561, 0.0397]]}}, "values": {"formation_energy_eV_per_atom": -1.354, "energy_above_hull_meV_per_atom": 46, "cohesive_energy_eV_per_atom": 3.66, "band_gap_eV": 0.0, "states_at_fermi_level_per_eV_per_atom": 0.16, "unenhanced_sommerfeld_coefficient_mJ_per_K2_per_mol_of_atoms": 0.37, "density_g_per_cm3": 6.07, "volume_Å3_per_atom": 16.51, "magnetic_order": "none", "formation_energy_with_spin_orbit_eV_per_atom": -1.298, "band_gap_with_spin_orbit_eV": 0.0, "states_at_fermi_level_with_spin_orbit_per_eV_per_atom": 0.16, "dimensions_of_bonding": 3, "is_polar": false, "nearest_neighbours_Å": {"Te–O": 1.94, "Bi–O": 2.19, "Rb–O": 2.86}, "neighbours": {"Rb1": "12 O (3 at 3.08, 6 at 3.12 and 3 at 3.16 Å) [RbO₁₂ anticuboctahedron]", "Rb2": "12 O (3 at 2.86, 6 at 3.17 and 3 at 3.53 Å) [RbO₁₂ cuboctahedron]", "Bi": "6 O (3 at 2.19 and 3 at 2.28 Å) [BiO₆ octahedron, angles 70 to 105°]", "Te1 and Te2": "6 O at 1.94 to 1.95 Å [TeO₆ octahedron, angles 85 to 95°]", "O1": "1 Te at 1.94 Å, 1 Bi at 2.28 Å (Te–O–Bi 87°) and 4 Rb (1 at 2.86, 1 at 3.08 and 2 at 3.12 Å)", "O2": "1 Te at 1.95 Å, 1 Bi at 2.19 Å (Te–O–Bi 167°) and 4 Rb (1 at 3.16, 2 at 3.17 and 1 at 3.53 Å)"}, "shortest_distances_of_other_pairs_Å": {"Rb–Bi": 3.59}, "lowest_mixture_of_other_formulas": [{"formula": "Rb2TeO4", "space_group": "P4_122", "share_of_atoms": 0.56, "formation_energy_eV_per_atom": -1.517, "structure_is_by_analogy": true}, {"formula": "Bi6Te2O15", "space_group": "Pnma", "share_of_atoms": 0.23, "formation_energy_eV_per_atom": -1.293}, {"formula": "RbBiO3", "space_group": "R-3", "share_of_atoms": 0.2, "formation_energy_eV_per_atom": -1.264, "structure_is_by_analogy": true}, {"formula": "O2", "space_group": "C2/m", "share_of_atoms": 0.01, "formation_energy_eV_per_atom": -0.028, "structure_is_from": "the Materials Project"}], "energy_above_that_mixture_meV_per_atom": 46}, "notes_on_the_results": {"notes": ["Through its 6 O, Bi shares a face with 1 Te, and corners with 3 Te. Through its 6 O, Te1 shares corners with 6 Bi. Through its 6 O, Te2 shares faces with 2 Bi. That count leaves out Rb.", "No moments survive from a start with parallel spins.", "Its electrons could fill whole bands, but these overlap the next by at least 0.92 eV."]}, "run_times": {"relaxation_and_ground_state": ["The learned potential PET-MAD, first guess at the structure, which DFT may not use (20 atoms): 16 s on 4 vCPUs (AMD EPYC).", "r²SCAN single point, 3 runs (20 atoms): from 10 s (64 k-points, light settings) to 23 s (32 k-points, spin-polarised) on 4 vCPUs (Intel Xeon), summing to 50 s.", "r²SCAN single point (20 atoms, 256 k-points): 8 s on 16 vCPUs (Intel Xeon).", "r²SCAN relaxation (20 atoms, 108 k-points, 6 steps): 15 s on 16 vCPUs (Intel Xeon).", "r²SCAN single point with band energies (20 atoms, 196 k-points, bands at 98 k-points): 21 s on 16 vCPUs (Intel Xeon).", "r²SCAN single point with density of states (20 atoms, 64 k-points, 512-point k-mesh for the density of states): 10 s on 16 vCPUs (Intel Xeon).", "r²SCAN+SOC single point with density of states (20 atoms, 64 k-points, 512-point k-mesh for the density of states): 35 s on 16 vCPUs (Intel Xeon).", "Together these used 28 vCPU-minutes."]}}